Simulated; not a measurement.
{"formula": "Pd3Au2Al4", "space_group": "C2/m", "property": "relaxed structure and formation energy", "method": {"name": "r²SCAN", "program": "dft", "known_error": "On alloys and other crystals with few anions or none in our tests, it missed measured formation enthalpies by 0.05 eV per atom and volumes by 1.5% on average. Its competing phases and elements may have used any of our builds. Put on one zero, their energies agreed within 0.13 meV per atom in nine of ten, but about one magnetic run in fifty ended in another state."}, "notes": ["A learned potential took the relaxation's first steps, and DFT finished it. No distortion of lower symmetry was looked for, except any that an order of spins or orbitals brings, so the crystal may be unstable against one.", "The values with spin–orbit coupling rest on a further run, with no atom moved. All the others leave it out.", "The hull is built from a list of measured and predicted phases of these elements, in the same method. Most of those were relaxed by a learned potential and then loosely by DFT, which in a few left the potential's cell as it was.", "In our tests the cohesive energies of 22 transition metals missed by 0.4 eV per atom on average, and a compound carries its elements' errors in proportion.", "The states at the Fermi level are averaged over about 0.1 eV.", "A label such as Pd1 counts that element's sites, in the structure's order.", "The formation energy is relative to fcc Pd (ferromagnetic in r²SCAN, unlike the real metal; the moments lower that metal by about 10 meV per Pd atom), fcc Au and fcc Al.", "Our list of phases has no other structure of this formula, so none was compared."], "structure": {"cell": {"a": 7.521, "b": 4.355, "c": 8.251, "beta": 89.73}, "sites": [["Pd", "2a", 0, 0, 0], ["Pd", "4i", 0.3328, 0, 0.4155], ["Au", "4i", 0.3335, 0, 0.7803], ["Al", "4i", -0.0007, 0, 0.3347], ["Al", "4i", 0.3332, 0, 0.1056]], "relaxed_in": "r²SCAN", "before_relaxation": {"source": "a calculated one from the Alexandria database", "space_group": "C2/m", "cell": {"a": 7.627, "b": 4.375, "c": 8.336, "beta": 90.57}, "sites": [["Pd", "2a", 0, 0, 0], ["Pd", "4i", 0.334, 0, 0.4136], ["Au", "4i", 0.333, 0, 0.78], ["Al", "4i", 0.001, 0, 0.3341], ["Al", "4i", 0.3336, 0, 0.1055]]}}, "values": {"formation_energy_eV_per_atom": -0.626, "energy_above_hull_meV_per_atom": 99, "cohesive_energy_eV_per_atom": 4.35, "band_gap_eV": 0.0, "states_at_fermi_level_per_eV_per_atom": 0.23, "unenhanced_sommerfeld_coefficient_mJ_per_K2_per_mol_of_atoms": 0.54, "density_g_per_cm3": 10.09, "volume_Å3_per_atom": 15.01, "magnetic_order": "none", "formation_energy_with_spin_orbit_eV_per_atom": -0.636, "band_gap_with_spin_orbit_eV": 0.0, "states_at_fermi_level_with_spin_orbit_per_eV_per_atom": 0.23, "dimensions_of_bonding": 3, "is_polar": false, "nearest_neighbours_Å": {"Pd–Al": 2.56, "Au–Al": 2.68}, "neighbours": {"Pd1": "8 Al (6 at 2.66 and 2 at 2.76 Å) and 6 Au (2 at 3.09 and 4 at 3.10 Å)", "Pd2": "4 Al (1 at 2.56 and 3 at 2.60 Å), 3 Pd (2 at 2.87 and 1 at 2.88 Å) and 4 Au (1 at 2.98, 2 at 2.99 and 1 at 3.01 Å)", "Au": "7 Al (5 at 2.68 and 2 at 2.69 Å) and 7 Pd at 2.98 to 3.10 Å", "Al1": "4 Pd (3 at 2.60 and 1 at 2.76 Å), 3 Au (1 at 2.68 and 2 at 2.69 Å) and 1 Al at 2.73 Å", "Al2": "4 Pd (1 at 2.56 and 3 at 2.66 Å), 4 Au at 2.68 Å and 6 Al at 3.05 to 3.15 Å"}, "lowest_mixture_of_other_formulas": [{"formula": "PdAl", "space_group": "P2_13", "share_of_atoms": 0.667, "formation_energy_eV_per_atom": -0.926, "structure_is_from": "the Materials Project"}, {"formula": "Au7Al4", "space_group": "P2_1/m", "share_of_atoms": 0.222, "formation_energy_eV_per_atom": -0.349, "structure_is_from": "our own calculations"}, {"formula": "Au8Al3", "space_group": "R-3c", "share_of_atoms": 0.111, "formation_energy_eV_per_atom": -0.274, "structure_is_from": "the Materials Project"}], "energy_above_that_mixture_meV_per_atom": 99}, "notes_on_the_results": {"notes": ["The crystal's structure is within 0.1 Å of space group P-3m1.", "No lower state came from starting with parallel spins."]}, "run_times": {"relaxation_and_ground_state": ["The learned potential PET-MAD, first guess at the structure, which DFT may not use (9 atoms): 11 s on 4 vCPUs (AMD EPYC).", "r²SCAN single point, 2 runs (9 atoms): 13 s (256 k-points, light settings) and 15 s (81 k-points, spin-polarised) on 4 vCPUs (Intel Xeon).", "r²SCAN single point, 2 runs (9 atoms, 256 k-points, spin-polarised, light settings): 4 to 9 s each on 16 vCPUs.", "r²SCAN relaxation, 2 runs (9 atoms): 13 s (300 k-points, 7 steps) and 36 s (720 k-points, 5 steps) on 16 vCPUs (Intel Xeon).", "r²SCAN single point with band energies (9 atoms, 324 k-points, bands at 458 k-points): 14 s on 16 vCPUs (Intel Xeon).", "r²SCAN single point with density of states (9 atoms, 144 k-points, 1,152-point k-mesh for the density of states): 11 s on 16 vCPUs (Intel Xeon).", "r²SCAN+SOC single point with density of states (9 atoms, 144 k-points, 1,152-point k-mesh for the density of states): 39 s on 16 vCPUs (Intel Xeon).", "Together these used 36 vCPU-minutes."]}}